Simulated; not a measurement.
{"fragment": "NH2", "formula": "H2N", "covered_by": "I*, 3 in the cell, or 3.3 a nm²", "face": "CoAl(110)", "about": "Part of a network of reactions for the thermal atomic layer deposition of CoAl on itself. The slab was cut from the crystal at rev-vdW-DF2's lattice (a = 2.839 Å), and is 6.2 Å thick, with its lowest 50% of atoms held and Al and Co outermost. It's the face that NiAl and RhAl have lowest in rev-vdW-DF2, and its surface energy is 5% above that of CoAl's own lowest, (210), at the middle of the film's range of chemical potentials. In rev-vdW-DF2's tests of this slab with Cl, CO and an adatom, a finer k-mesh than the energies' moved an energy of adsorption by up to 0.02 eV (0.8%), a wider cell (where the site was the same) by 0.006 eV (0.3%), and more held layers by 0.04 eV (1.9%), where the percentages are of those energies' mean size. The clean slab has no moment in rev-vdW-DF2, but r²SCAN+rVV10 has a magnetic state that is 41 meV an atom lower, which isn't used.", "method": "Plane-wave PAW DFT in our DFT code. rev-vdW-DF2 made the structures and vibrations, from starts that learned potentials proposed, and r²SCAN+rVV10, optB88-vdW and RPBE are single points on those structures. optB88-vdW is close kin to rev-vdW-DF2, so their agreement shows little. RPBE has no dispersion, so it binds large fragments too weakly, to the slab and to each other. A star marks what is adsorbed. Energies are electronic, with no zero-point energy unless they say so. PET-MAD ran with D3 dispersion. The slab is Al32Co32, with its lowest 32 atoms held, in a cell of 0.91 nm² by 22.5 Å, with a dipole correction. Its k-mesh is 2×2 shifted for structures and 3×3 shifted for energies, which are extrapolated from a Gaussian smearing of 0.2 eV. Each energy had a search for lower electronic states. rev-vdW-DF2's also tested for a magnet, and the other methods have spin only where it found one. In a bond or a structure the slab's atoms are marked (s) and the layer's (l), and z is from the slab's highest atom under the layer alone. Atoms count as bonded within 1.22 times the sum of their covalent radii plus 0.1 Å, and hollows of different stacking aren't told apart. Wavenumbers are with the slab held still, so by the reduced mass the stretch of a bond to one of its atoms is too low, by up to about half where that atom is much the lighter. The layer is held still too, so the stretch of a heavy atom's bond to one of its light atoms can be several times too low. The layer's copies are spectators, and whatever the equation names is added to them. Every structure has that same count, which stay whole on the slab but are arranged anew, and its energy is taken against the layer alone, as its own search arranged it, which needn't be the lowest way. What is added can squeeze the spectators into the rest of a small cell, which can cost more than on a wide face at this coverage. Only a metal atom that is added, bare or in a complex, may bond to spectators, and not if one of its ligands is their like. Any other bond to one counts as another species, and so as another step. Whether such a layer would form, or last at a process's temperature, isn't tested here.", "the_layer_alone_in_rev-vdW-DF2": {"copies_by_their_bonds": {"I to 2 Al and 2 Co": 3}}, "known_errors": ["Against 9 binding energies of H, O and small molecules on Ru, Rh and Ir, derived from measurements, the mean absolute error was 0.33 eV (29% of the mean size) in rev-vdW-DF2, 0.49 (43%) in r²SCAN+rVV10, 0.33 (29%) in optB88-vdW and 0.29 (25%) in RPBE. In rev-vdW-DF2, all of them were too strong. RPBE's error is mostly that of NH₃ and two alkanes, which it binds too weakly or not at all. In rev-vdW-DF2, 7 differences between them of over 0.2 eV (0.61 on average) were 25% off, and 100% had the right sign. So rev-vdW-DF2 missed our pass mark (0.2 eV and 25%, with differences under 50% off and 85% right in sign). Trends between faces are barely tested. No measured case had a halogen, a precursor or a large ligand, or was on Mo or a compound.", "That check is of clean faces. Among spectators only two values were checked, water's binding among O on Ru and CO's barrier to burning among O on Rh (with 0.44 of a layer, against the measured 0.5), and the mean absolute error was 0.18 eV (20% of the mean size) in rev-vdW-DF2, 0.33 (37%) in r²SCAN+rVV10, 0.18 (21%) in optB88-vdW and 0.27 (30%) in RPBE. These are too few for a pass.", "A lower arrangement may exist. A fragment that is no step's reactant has seldom had such a start.", "Of 161 random states and tops on covered faces, a search twice as long from another seed found one lower by over 0.1 eV for 29 (18%), by 1.12 eV at most, and only a higher one for 25. It found one for 1 of the 2 that had none.", "In 14 random cases with no spin in the narrower cells, VASP's r²SCAN+rVV10 gave the saddles' heights over their two ends within 0.008 eV of this program's on average (1.0% of their mean size), and 0.04 eV at worst."], "search": "The learned potential PET-MAD relaxed 64 starts, and then 32 changes to the lowest. Some were set aside, as it bonded to a spectator (10 starts). Another learned potential relaxed the lowest again. DFT relaxed 2 of the proposed structures.", "reaction": "NH3(g) → NH2* + 0.5 H2(g)", "its_energy_eV": {"covered": {"rev-vdW-DF2": -0.74, "r²SCAN+rVV10": -0.91, "optB88-vdW": -0.79, "RPBE": -0.18, "range": "0.73 eV, 111% of their mean size (0.17 eV without RPBE)", "signs": "agree"}, "clean": {"rev-vdW-DF2": -0.62, "r²SCAN+rVV10": -0.73, "optB88-vdW": -0.66, "RPBE": -0.11}}, "rise_from_the_clean_face_eV": {"rev-vdW-DF2": -0.12, "r²SCAN+rVV10": -0.18, "optB88-vdW": -0.13, "RPBE": -0.07, "range": "0.11 eV, 88% of their mean size (0.06 eV without RPBE)", "signs": "agree"}, "in_rev-vdW-DF2": {"bonded": "N to 1 Al and 1 Co", "bonded_on_the_clean_face": "N to 1 Al and 1 Co", "bonds_to_the_slab_Å": {"N1–Al(s)": [1.93], "N1–Co(s)": [2.01]}, "own_bonds_Å": {"N1–H2": 1.03, "N1–H3": 1.02}, "bader_charge_e": -0.66, "bader_charges_e": {"N1": -1.37, "H2": 0.35, "H3": 0.35}, "work_function_eV": {"the_layer_alone": 4.6, "with_it": 4.33}, "wavenumbers_cm-1": "183 329 473 593 651 717 1518 3318 3399", "to_the_nearest_spectators_Å": ["H2–I(l) 3.00", "H2–I(l) 4.57", "N1–I(l) 4.64"], "structure_Å": "N1 0.00 0.00 1.49; H2 -0.11 -0.78 2.14; H3 -0.07 0.86 2.04; Al(s) 1.30 -0.20 0.08; Co(s) -1.22 -0.04 -0.11; I(l) 1.09 -3.53 2.11; I(l) -3.67 -3.65 2.10; I(l) 4.48 1.01 2.12"}, "run_times": ["a search for a fragment's layers with the learned potential PET-MAD (74 atoms): 1,195 s on 16 vCPUs (AMD EPYC).", "anneals by molecular dynamics, and relaxations with a learned potential, and not DFT (67 atoms): 94 s on one shared H100.", "relaxations with a learned potential, and not DFT, 2 runs (67 to 70 atoms): 1 s each on one shared H100.", "rev-vdW-DF2 relaxation of a slab in our DFT code, 5 runs (67 to 70 atoms): 42 to 60 s each on 16 vCPUs (AMD EPYC, Intel Xeon).", "rev-vdW-DF2 single point on a slab in our DFT code, with a search for lower electronic states, 3 runs (67 to 70 atoms): 28 to 368 s each on 16 vCPUs (AMD EPYC, Intel Xeon).", "a search for a fragment's poses with the learned potential PET-MAD (67 atoms): 90 s on 16 vCPUs (AMD EPYC).", "a search for a fragment's poses among spectators with the learned potential PET-MAD (70 atoms): 128 s on 16 vCPUs (Intel Xeon).", "r²SCAN+rVV10 single point on a slab in our DFT code, with a search for lower electronic states, 2 runs (67 to 70 atoms): 112 to 213 s each on 16 vCPUs (AMD EPYC, Intel Xeon).", "optB88-vdW single point on a slab in our DFT code, with a search for lower electronic states, 2 runs (67 to 70 atoms): 41 to 72 s each on 16 vCPUs (AMD EPYC, Intel Xeon).", "RPBE single point on a slab in our DFT code, with a search for lower electronic states, 2 runs (67 to 70 atoms): 23 to 31 s each on 16 vCPUs (AMD EPYC).", "rev-vdW-DF2 force constants of an adsorbate by finite differences in our DFT code (70 atoms): 221 s on 16 vCPUs (AMD EPYC)."]}